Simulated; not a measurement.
{"material": "amorphous SiO₂/largely crystalline HfO₂ with an oxide layer of 75% Sn and 25% Nb", "family": "dipole layers between amorphous silica and largely crystalline hafnia", "design": {"dopant": "Sn", "codopant": "Nb", "share": 25}, "added_cations_1e14_per_cm2": {"Nb": 1.81, "Sn": 5.44}, "method": "Learned potentials made this structure. NEP89 quenched the two films, and PET-MAD relaxed them, and then, with every mass set to 25 u, melted the middle of the stack at 5000 K, held it at 3200 K for 4.5 ps, cooled it to 1400 K in 9 ps and then to 100 K, and relaxed it. r²SCAN at 500 eV (PAW, Γ point, dipole correction) then relaxed it for up to 12 steps, towards 0.12 eV/Å. Atoms tagged 0 stayed where the potentials put them, and those tagged 2 moved as one body. The undoped stacks' and crystalline oxides' values were calculated beforehand in the DFT code, with the same PAW files. A threshold shift is the vacuum step of a blank, which is the same stack with a layer of HfO₂, less this stack's.", "check_against_measurements": "This method missed its check: for six elements, differences between mean shifts were 0.32 V off, where 0.25 was allowed and predicting no change gives 0.44. That supports a large change's direction, and not its size. The other quantities are unchecked. No measured shift was compared for Nb. No measured shift was compared for Sn.", "limits": "There is no silicon channel, gate metal or fixed charge, and the layer was put at the interface by hand. The potentials have no explicit long-range electrostatics. PET-MAD's energies favour large dipoles more than r²SCAN's do, so it probably exaggerates differences between layers. The slab's free faces can set its gap. The melt's height is fixed by an assumed volume for each oxide, which the added thickness mostly repeats.", "note": "This is one small glass. Its step scatters from glass to glass by 0.6 to 1.2 V, depending on the layer, so only the mean of many is a prediction. A state's shares are as the DFT code divides it among the atoms, and another division would give other shares.", "zero_of_the_shifts": "The blank only adds HfO₂ to HfO₂, which should shift nothing, yet its vacuum step lies 0.26 ± 0.05 V from that of the stack with no layer, for an unknown cause. So the zero of these shifts is unsure by about that much, and those from the blank were mostly more negative than the measured ones. This layer's mean shift is negative from the blank and positive from the stack with no layer, so the calculation doesn't show which way it moves a threshold.", "threshold_shift_of_all_cells_V": {"mean": -0.129, "standard_error": 0.076, "cells": 112, "mean_from_the_stack_with_no_layer": 0.129}, "r2SCAN": {"vacuum_step_hafnia_less_silica_eV": -1.591, "slab_gap_eV": 3.089, "highest_filled_state_shares": {"Si": 0.0, "O": 0.93, "Hf": 0.06, "Nb": 0.0, "Sn": 0.0}, "lowest_empty_state_shares": {"Si": 0.02, "O": 0.38, "Hf": 0.01, "Nb": 0.51, "Sn": 0.08}, "threshold_shift_V": -0.25, "largest_force_left_eV_per_angstrom": 0.204, "dopants": {"Nb": {"effective_coordination_number": 4.63, "oxygen_bond_angstrom": 1.926, "share_of_its_oxygens_on_Si": 0.3, "share_of_its_oxygens_on_Hf": 0.4}, "Sn": {"effective_coordination_number": 5.1, "oxygen_bond_angstrom": 2.021, "share_of_its_oxygens_on_Si": 0.23, "share_of_its_oxygens_on_Hf": 0.45}}, "Si_O_Si_bridges": 43, "oxygens_on_one_Si": 10, "O_O_bonds": 0}, "structure_from_the_learned_potentials": {"cell_angstrom": [10.5, 10.5, 29.0], "elements": "Si O O O O Si Si O O O Si O Si O O Si Si O Si Si O O O O O O O Si O O Si O O O O O O O Si O Si Si O O Si O Si O O O O Si O O O O Si O O O Si O O Si O O Si O O Si Si Si O O O O Hf O O Hf Hf O O O O O Hf O O O O O Hf O O O Hf O O O O O O Hf O O Hf Hf Hf O O O O O Hf O O Hf Hf Hf O O Hf O O Hf O O O O Hf Hf O O Hf O Hf O Hf Hf O Hf Hf O Nb Sn O O O O Nb Sn O O Sn O O O Sn Sn O O O O Sn O O O O", "tags": "1111101001001000110101010100110100111100100110101001001000011110010110111121112112111211121211222122111121221212211111122222212121221122221222221111111111111111111111111", "positions_angstrom": [[6.408, 3.979, 11.527], [0.916, 5.139, 17.069], [9.192, 0.609, 15.793], [9.037, 9.711, 12.207], [5.886, 5.445, 11.013], [1.683, 9.349, 5.73], [9.147, 6.889, 9.396], [3.358, 4.165, 8.326], [4.925, 0.256, 5.488], [8.378, 8.044, 10.238], [9.61, 0.079, 5.915], [5.833, 0.377, 7.955], [9.041, 1.849, 14.796], [0.012, 7.313, 8.607], [5.95, 8.423, 5.159], [5.747, 9.278, 8.225], [8.695, 2.532, 9.793], [10.112, 3.34, 10.016], [7.364, 8.308, 6.003], [4.177, 1.724, 11.223], [2.105, 6.207, 7.574], [5.532, 4.043, 17.692], [8.967, 1.576, 5.737], [6.914, 4.162, 13.058], [4.511, 8.769, 7.279], [5.503, 8.92, 9.738], [7.072, 8.589, 7.586], [4.584, 9.181, 5.685], [9.011, 1.183, 10.628], [3.004, 9.558, 10.753], [1.116, 0.447, 8.036], [3.131, 1.741, 12.473], [8.209, 4.13, 6.427], [3.106, 8.949, 5.007], [0.465, 8.234, 16.469], [3.524, 5.744, 12.318], [5.17, 2.965, 11.464], [5.071, 0.339, 11.369], [8.014, 2.541, 6.659], [8.266, 6.064, 8.327], [8.302, 8.354, 11.844], [0.682, 6.831, 7.202], [0.907, 7.991, 6.124], [0.457, 4.895, 12.308], [4.569, 9.335, 10.996], [1.533, 2.036, 8.02], [9.725, 0.628, 11.992], [8.243, 2.182, 8.231], [1.55, 5.059, 9.947], [2.145, 10.183, 7.042], [6.48, 2.259, 6.251], [1.394, 9.505, 10.93], [10.131, 0.107, 7.472], [10.202, 5.732, 6.546], [4.614, 7.807, 11.676], [7.892, 6.78, 5.834], [8.597, 5.654, 6.777], [3.987, 2.076, 7.06], [8.492, 9.428, 5.595], [9.542, 5.788, 10.476], [0.18, 4.696, 10.683], [3.8, 6.363, 9.652], [7.546, 3.423, 10.52], [5.31, 1.259, 6.692], [0.48, 10.253, 5.036], [3.512, 1.923, 9.73], [3.064, 2.584, 8.259], [1.008, 10.115, 9.446], [3.726, 9.324, 13.49], [2.675, 5.5, 8.894], [4.483, 6.238, 11.109], [6.773, 3.742, 14.63], [5.22, 3.796, 15.145], [9.03, 1.14, 18.979], [1.942, 9.324, 22.179], [5.052, 1.262, 17.698], [5.602, 5.813, 16.555], [3.309, 8.664, 16.487], [8.94, 9.324, 22.177], [1.835, 4.538, 18.99], [1.738, 7.559, 20.211], [3.692, 8.997, 23.992], [0.343, 0.015, 20.41], [1.606, 0.36, 17.962], [0.832, 0.266, 11.874], [1.937, 1.351, 21.977], [8.865, 2.744, 19.895], [2.669, 3.224, 17.737], [7.469, 4.83, 15.664], [5.441, 4.072, 22.178], [5.301, 9.405, 18.452], [8.942, 4.075, 22.181], [5.502, 7.923, 19.8], [9.008, 6.377, 17.741], [3.69, 1.304, 23.932], [0.19, 6.557, 23.942], [3.692, 10.436, 22.461], [9.172, 9.466, 17.758], [7.191, 6.555, 23.937], [1.942, 4.075, 22.176], [10.274, 8.066, 19.935], [7.646, 7.988, 19.791], [3.617, 8.134, 20.348], [5.431, 1.107, 19.76], [0.194, 3.746, 23.991], [1.083, 0.179, 14.787], [5.441, 7.851, 23.568], [0.19, 10.438, 22.462], [4.238, 2.8, 16.69], [7.19, 3.746, 23.993], [0.802, 2.93, 19.785], [0.19, 8.999, 23.991], [8.939, 1.352, 21.981], [4.256, 2.717, 19.832], [9.532, 4.631, 16.56], [7.295, 5.242, 20.377], [6.852, 7.468, 16.439], [8.951, 9.744, 19.715], [5.425, 4.339, 19.68], [8.94, 7.852, 23.568], [8.942, 6.603, 21.983], [3.692, 6.555, 23.94], [5.44, 2.6, 23.567], [5.438, 1.35, 21.981], [0.19, 1.305, 23.934], [1.851, 1.2, 19.752], [7.189, 8.997, 23.992], [5.279, 6.901, 14.521], [5.439, 6.598, 21.984], [6.833, 2.699, 19.911], [8.941, 2.6, 23.567], [1.94, 7.852, 23.571], [0.324, 5.538, 20.299], [5.451, 6.364, 18.62], [0.191, 5.19, 22.468], [5.442, 9.322, 22.175], [3.692, 5.189, 22.466], [7.192, 1.304, 23.938], [8.927, 6.401, 19.772], [7.192, 5.187, 22.466], [1.94, 6.603, 21.987], [1.941, 2.6, 23.563], [7.192, 10.438, 22.464], [3.691, 3.746, 23.991], [4.554, 9.995, 16.752], [6.712, 8.306, 14.495], [1.011, 8.104, 11.691], [9.871, 3.092, 15.404], [3.499, 5.089, 20.262], [9.462, 1.62, 13.228], [0.199, 6.528, 13.239], [0.32, 10.316, 16.586], [1.854, 6.991, 14.376], [2.126, 6.676, 18.549], [8.867, 7.923, 16.583], [3.621, 0.277, 20.337], [5.842, 9.806, 15.49], [9.07, 7.125, 12.606], [2.742, 0.47, 13.902], [1.993, 6.884, 16.53], [3.65, 5.799, 16.335], [3.708, 1.059, 15.603], [7.085, 10.438, 20.402], [6.837, 8.456, 12.511], [3.615, 7.346, 13.534], [7.446, 2.278, 14.803], [8.638, 8.556, 14.768], [10.02, 5.966, 14.823], [9.083, 3.985, 18.406]]}, "structure_after_r2SCAN": {"cell_angstrom": [10.5, 10.5, 29.0], "elements": "Si O O O O Si Si O O O Si O Si O O Si Si O Si Si O O O O O O O Si O O Si O O O O O O O Si O Si Si O O Si O Si O O O O Si O O O O Si O O O Si O O Si O O Si O O Si Si Si O O O O Hf O O Hf Hf O O O O O Hf O O O O O Hf O O O Hf O O O O O O Hf O O Hf Hf Hf O O O O O Hf O O Hf Hf Hf O O Hf O O Hf O O O O Hf Hf O O Hf O Hf O Hf Hf O Hf Hf O Nb Sn O O O O Nb Sn O O Sn O O O Sn Sn O O O O Sn O O O O", "tags": "1111101001001000110101010100110100111100100110101001001000011110010110111121112112111211121211222122111121221212211111122222212121221122221222221111111111111111111111111", "positions_angstrom": [[6.481, 4.046, 11.378], [1.124, 5.472, 16.74], [9.588, 1.316, 15.762], [9.255, 9.829, 11.952], [5.935, 5.446, 10.763], [1.683, 9.349, 5.73], [9.114, 6.961, 9.353], [3.358, 4.165, 8.326], [4.925, 0.256, 5.488], [8.348, 8.18, 10.08], [9.61, 0.079, 5.915], [5.833, 0.377, 7.955], [9.273, 2.278, 14.546], [0.012, 7.313, 8.607], [5.95, 8.423, 5.159], [5.747, 9.278, 8.225], [8.793, 2.612, 9.717], [10.131, 3.543, 9.928], [7.364, 8.308, 6.003], [4.245, 1.785, 11.17], [2.105, 6.207, 7.574], [5.499, 4.442, 17.323], [8.967, 1.576, 5.737], [7.066, 4.382, 12.844], [4.511, 8.769, 7.279], [5.525, 8.957, 9.746], [7.072, 8.589, 7.586], [4.584, 9.181, 5.685], [9.293, 1.29, 10.477], [3.071, 9.381, 10.712], [1.116, 0.447, 8.036], [3.194, 1.864, 12.404], [8.209, 4.13, 6.427], [3.106, 8.949, 5.007], [0.686, 8.6, 16.282], [3.696, 5.665, 12.3], [5.277, 2.992, 11.397], [5.046, 0.372, 11.343], [8.014, 2.541, 6.659], [8.266, 6.064, 8.327], [8.285, 8.617, 11.644], [0.682, 6.831, 7.202], [0.907, 7.991, 6.124], [0.422, 5.124, 12.319], [4.652, 9.302, 11.091], [1.533, 2.036, 8.02], [9.948, 0.747, 11.861], [8.243, 2.182, 8.231], [1.559, 5.168, 9.989], [2.145, 10.183, 7.042], [6.48, 2.259, 6.251], [1.489, 9.518, 10.867], [10.131, 0.107, 7.472], [10.202, 5.732, 6.546], [4.772, 7.73, 11.655], [7.892, 6.78, 5.834], [8.597, 5.654, 6.777], [3.987, 2.076, 7.06], [8.492, 9.428, 5.595], [9.52, 5.958, 10.528], [0.164, 4.855, 10.694], [3.792, 6.39, 9.626], [7.618, 3.43, 10.434], [5.31, 1.259, 6.692], [0.48, 10.253, 5.036], [3.531, 1.939, 9.707], [3.064, 2.584, 8.259], [1.048, 10.088, 9.416], [3.88, 9.292, 13.262], [2.675, 5.5, 8.894], [4.549, 6.223, 11.038], [6.899, 3.959, 14.4], [5.328, 3.952, 14.816], [9.291, 1.514, 18.6], [2.164, 9.742, 21.801], [5.222, 1.632, 17.369], [5.848, 6.184, 16.195], [3.465, 8.947, 16.254], [9.163, 9.742, 21.8], [1.991, 4.901, 18.683], [1.971, 7.968, 19.829], [3.915, 9.416, 23.614], [0.591, 0.429, 20.035], [1.938, 0.646, 17.666], [1.046, 0.31, 11.811], [2.16, 1.769, 21.6], [9.099, 3.099, 19.53], [2.757, 3.47, 17.492], [7.539, 5.076, 15.448], [5.664, 4.49, 21.8], [5.519, 9.794, 18.199], [9.164, 4.494, 21.803], [5.726, 8.247, 19.487], [9.203, 6.759, 17.429], [3.913, 1.723, 23.554], [0.413, 6.975, 23.564], [3.915, 10.855, 22.083], [9.326, 9.791, 17.392], [7.414, 6.974, 23.559], [2.165, 4.494, 21.798], [10.502, 8.471, 19.568], [7.846, 8.401, 19.467], [3.837, 8.522, 19.996], [5.664, 1.477, 19.407], [0.416, 4.164, 23.613], [1.208, 0.21, 14.546], [5.663, 8.269, 23.19], [0.413, 10.857, 22.084], [4.308, 3.065, 16.362], [7.412, 4.164, 23.615], [0.944, 3.316, 19.506], [0.413, 9.417, 23.613], [9.161, 1.77, 21.603], [4.449, 3.077, 19.51], [9.699, 5.037, 16.229], [7.477, 5.668, 19.998], [7.122, 7.789, 16.108], [9.18, 10.131, 19.337], [5.608, 4.69, 19.311], [9.163, 8.27, 23.19], [9.165, 7.021, 21.606], [3.915, 6.974, 23.562], [5.663, 3.018, 23.189], [5.661, 1.769, 21.603], [0.413, 1.724, 23.556], [2.116, 1.641, 19.396], [7.412, 9.415, 23.614], [5.736, 7.078, 14.169], [5.661, 7.017, 21.606], [7.037, 3.098, 19.486], [9.164, 3.018, 23.189], [2.163, 8.271, 23.194], [0.533, 5.939, 19.926], [5.644, 6.76, 18.213], [0.414, 5.609, 22.091], [5.665, 9.74, 21.798], [3.915, 5.607, 22.088], [7.414, 1.723, 23.56], [9.127, 6.819, 19.424], [7.414, 5.606, 22.088], [2.162, 7.021, 21.609], [2.164, 3.019, 23.186], [7.415, 10.857, 22.086], [3.914, 4.165, 23.614], [4.659, 10.314, 16.539], [6.874, 8.725, 14.232], [0.915, 8.143, 11.614], [9.995, 3.69, 14.839], [3.708, 5.474, 19.899], [9.669, 1.781, 13.044], [0.168, 6.883, 12.995], [0.517, 10.666, 16.398], [1.859, 7.245, 14.077], [2.389, 7.004, 18.195], [9.148, 8.23, 16.135], [3.84, 0.658, 19.984], [5.888, 10.123, 15.226], [8.891, 7.391, 12.551], [2.891, 0.459, 13.709], [2.125, 7.23, 16.209], [3.833, 6.323, 15.595], [3.759, 1.281, 15.366], [7.338, 10.876, 20.036], [6.84, 9.029, 12.249], [3.832, 7.217, 13.581], [7.646, 2.537, 14.576], [8.729, 9.283, 14.542], [9.956, 6.637, 14.773], [9.296, 4.332, 18.038]]}, "run_times": ["melt and quench of 2 cells with the learned potential PET-MAD, 64 runs (169 atoms): 3,264 to 5,570 s each on 4 vCPUs (AMD EPYC, Intel Xeon).", "r²SCAN relaxation, 126 runs (169 atoms): 157 to 1,310 s each on 16 vCPUs (AMD EPYC, Intel Xeon).", "HSE06 single point, 3 runs (169 atoms): 434 to 859 s each on 16 vCPUs (AMD EPYC, Intel Xeon)."]}